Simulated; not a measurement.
{"series": "Core levels of the compounds MF6, as free molecules", "what_changes": "the central atom M", "about": "These values are gathered from the members' own records, and the series may have further members that aren't given here. A pair of members is compared in the methods that have both. The methods disagree on it if two put it in opposite orders, each by more than any stated margin, and it's otherwise too close to tell if one is within that margin. Signs are counted likewise. A percentage is null where the mean size is within the margin. Agreement between methods doesn't show that they're right.", "quantities": [{"quantity": "F 1s binding energy from the vacuum level, in eV", "methods_and_checks": ["Plane-wave PAW DFT in VASP 6.6.1, as the difference of total energies with and without a core hole, corrected on a surface for the hole's periodic images. Each functional takes the same structure, which r²SCAN+rVV10 in our DFT code relaxed, mostly from a learned potential's proposal. Each element's binding energies are tied to one measured line, so the functionals' agreement on their size shows little, and it's their changes between members that test them. The runs have a frozen core, and on our test molecules r²SCAN's 2p shifts of Al, Si, P and S were on average 6 to 7% larger than all-electron PySCF's, by up to 0.6 eV, and some metals' were off by as large a share or more. A small shift whose initial- and final-state parts nearly cancel can be off by a larger one. A member with unlike atoms of an element gives the sort that its note names. Unless the quantity names an element, that atom can be of another element from one member to the next, as the one that binds comes first. Outside metals each face has its own zero, its vacuum level, so a change of binding energy between faces includes that of their potentials, and spectra wouldn't show it as it stands. Members can differ in their site and coverage, and their own records have the known errors."], "members": [{"member": "SF6", "note": "1s of F bonded to S", "r²SCAN": 694.88, "HSE06": 694.89, "RPBE": 694.59, "PBEsol": 694.8}, {"member": "MoF6", "note": "1s of F bonded to Mo; its sort is unchecked against measurements", "r²SCAN": 693.14, "HSE06": 693.21, "RPBE": 692.88, "PBEsol": 693.1}, {"member": "WF6", "note": "1s of F bonded to W; its sort is unchecked against measurements", "r²SCAN": 693.39, "HSE06": 693.45, "RPBE": 693.14, "PBEsol": 693.34}], "agreement": {"margin": 0.1, "all methods": {"on_each_member's_sign": {"agree": 3, "disagree": 0}, "on_each_pair's_order": {"agree": 3, "disagree": 0}}, "HSE06 against r²SCAN": {"on_each_member's_sign": {"agree": 3, "disagree": 0}, "on_each_pair's_order": {"agree": 3, "disagree": 0}, "mean_difference": 0.0467, "mean_absolute_difference_as_percent_of_the_mean_size": 0.0, "mean_absolute_difference_in_changes_between_members_as_percent_of_their_mean_size": 3.4}, "RPBE against r²SCAN": {"on_each_member's_sign": {"agree": 3, "disagree": 0}, "on_each_pair's_order": {"agree": 3, "disagree": 0}, "mean_difference": -0.267, "mean_absolute_difference_as_percent_of_the_mean_size": 0.0, "mean_absolute_difference_in_changes_between_members_as_percent_of_their_mean_size": 2.3}, "PBEsol against r²SCAN": {"on_each_member's_sign": {"agree": 3, "disagree": 0}, "on_each_pair's_order": {"agree": 3, "disagree": 0}, "mean_difference": -0.0567, "mean_absolute_difference_as_percent_of_the_mean_size": 0.0, "mean_absolute_difference_in_changes_between_members_as_percent_of_their_mean_size": 2.3}}}]}